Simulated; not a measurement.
{"formula": "Cs2Ca3(SO4)4", "space_group": "P2_1/c", "property": "surface energy and band edges", "of": {"face": "(0 1 0)", "termination": "O, with CsSO2 at 1.42 Å beneath it as cut"}, "method": {"name": "r²SCAN on a slab", "program": "dft"}, "notes": ["The cut isn't flat, but goes round some atoms.", "The slab is bare and stoichiometric. A learned potential (PET-OMat) chose its cut and starting positions, from which r²SCAN relaxed it, with its middle held.", "The remaining notes are on the crystal's structure and ground state.", "The gap in r²SCAN is typically 20 to 30% too narrow, by our tests."], "caution": "Some of these results are doubtful; see the notes after them.", "structure": {"cell": {"a": 9.939, "b": 9.372, "c": 9.903, "beta": 118.91}, "sites": [["Cs", "4e", 0.3377, 0.1671, 0.4394], ["Ca", "2a", 0, 0, 0], ["Ca", "4e", 0.2444, 0.6283, 0.2422], ["S", "4e", 0.0253, 0.6633, 0.8295], ["S", "4e", 0.393, 0.5603, 0.6467], ["O", "4e", 0.0086, 0.683, 0.3533], ["O", "4e", 0.0771, 0.6574, 0.7108], ["O", "4e", 0.124, 0.0906, 0.7301], ["O", "4e", 0.1408, 0.5968, 0.9736], ["O", "4e", 0.2661, 0.0447, 0.1006], ["O", "4e", 0.3783, 0.6725, 0.7436], ["O", "4e", 0.3867, 0.6253, 0.5079], ["O", "4e", 0.4579, 0.5116, 0.2592]], "relaxed_in": "r²SCAN", "starting_structure": "a measured one from the Crystallography Open Database", "slab": {"atoms": 150, "thickness_A": 28.1, "surface_cell": {"a": 9.9, "b": 10.08, "gamma": 59.6}}}, "values": {"surface_energy_J_per_m2": null, "ionisation_energy_eV": null, "electron_affinity_eV": null}, "ground_state": {"method": "r²SCAN", "program": "dft", "energy_above_hull_meV_per_atom": 12, "magnetic_order": "none"}, "notes_on_the_results": {"notes": ["More than 3.5 Å below the face, neighbouring atoms move 0.9 Å against each other as the slab relaxes, so it may no longer be a piece of this crystal. So its figures are unreliable, and none is given as a value.", "The cut breaks 9.3 Cs–O (3.12 to 3.38 Å) and 7.0 Ca–O (2.28 to 2.53 Å) bonds per nm², besides 4.6 Cs–O (4.00 to 4.03 Å) and 2.3 Ca–O (3.08 Å) contacts, for the two new faces together."], "on_the_method": {"known_error": "None applies, since it gives no value."}}, "run_times": {"this_property": ["The learned potential PET-OMat, first guess at the structure, which DFT may not use (50 atoms): 13 s on 4 vCPUs (AMD EPYC).", "The learned potential PET-OMat, screening and relaxations of candidate slabs, 4 runs: from 3.8 min (at most 128 atoms, 1 face) to 28 min (at most 200 atoms, 9 faces) on 16 vCPUs, summing to 49 min.", "r²SCAN relaxation in a fixed cell, 5 runs (4 k-points, cell with vacuum): from 1.7 min (100 atoms, 8 steps) to 3.8 min (150 atoms, 11 steps) on 16 vCPUs (Intel Xeon), summing to 14 min.", "r²SCAN single point, 10 runs: from 8 s (50 atoms, 18 k-points) to 3.2 min (150 atoms, 6 k-points, cell with vacuum) on 16 vCPUs (Intel Xeon), summing to 12 min.", "r²SCAN single point with band energies, 3 runs: from 15 s (50 atoms, 12 k-points, bands at 1 k-point) to 4.6 min (150 atoms, 6 k-points, bands at 14 k-points, cell with vacuum) on 16 vCPUs (Intel Xeon), summing to 8.4 min.", "r²SCAN single point with band energies (50 atoms, 8 k-points, bands at 1 k-point): 23 s on 4 vCPUs (Intel Xeon).", "HSE06 single point with band energies (50 atoms, 8 k-points, bands at 2 k-points): 52 s on 32 vCPUs (Intel Xeon).", "HSE06 single point (100 atoms, 4 k-points, cell with vacuum): 3.6 min on 16 vCPUs (Intel Xeon).", "Together these used 24 vCPU-hours.", "These runs were for 3 cuts of its faces together."]}}